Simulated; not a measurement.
{"formula": "HfSnS4", "space_group": "P2/m", "property": "large polarons", "method": {"name": "r²SCAN+rVV10, by Fröhlich's model and Feynman's solution of it, from the band masses, the Born charges and the vibrations at Γ, with the response to a field in r²SCAN", "program": "dft", "known_error": "In our tests on six simple semiconductors and halides, the electrons' coupling lay within 20% of the value that follows from measurements in five (listed by Devreese, arXiv:cond-mat/0004497) and was half of it in CuCl (whose measured phonon we took from memory), and holes, edges of d or f bands and compounds of Pb, Bi or Po weren't tested."}, "notes": ["Spin–orbit coupling is left out. Where an edge is made of the levels of Hf or Sn, other than s levels, it can change that carrier's mass severalfold, and the other values change with the mass.", "Masses are in electron masses, at the polar phonons' energy from each band edge, and α is the Fröhlich coupling. The model leaves out short-range forces, which can trap a carrier whatever its α.", "Here k is in the reciprocal vectors of the cell that is given."], "caution": "Some of these results are doubtful; see the notes after them.", "structure": {"cell": {"a": 6.377, "b": 3.636, "c": 5.933, "beta": 91.24}, "sites": [["Hf", "1a", 0, 0, 0], ["Sn", "1e", 0.5, 0.5, 0], ["S", "2m", 0.3311, 0, 0.7555], ["S", "2n", 0.1645, 0.5, 0.2454]], "relaxed_in": "r²SCAN+rVV10", "starting_structure": "a calculated one from the Alexandria database"}, "values": {"electron_frohlich_coupling": 1.23, "electron_polaron_binding_meV": 38, "electron_polaron_mass_m_e": 0.52, "hole_frohlich_coupling": 2.25, "hole_polaron_binding_meV": 76, "hole_polaron_mass_m_e": 1.9, "mean_longitudinal_polar_phonon_meV": 32}, "ground_state": {"method": "r²SCAN+rVV10", "program": "dft", "energy_above_hull_meV_per_atom": 60, "magnetic_order": "none"}, "notes_on_the_results": {"notes": ["ε∞ is 7.51 and ε₀ is 23.9, and 1/ε∞ − 1/ε₀, as a mean over directions, is 0.0858. The longitudinal polar modes that screen most lie between 25 and 41 meV.", "Electrons, at the zone-boundary point k = (0.5, 0.5, 0): the conductivity mass is 0.40, and α uses ⟨√m⟩² = 0.46. Summed over the polar modes, α is 1.23, and with a mean phonon of 31 meV the length √(ħ/2mω) is 16.4 Å. The polaron is bound by 38.5 meV, and its mass is 0.52. With the band's anisotropy, the coupling adds to the polaron's mass, to first order, as α = 1.45 would in a round band. By direction and band, the masses run from about 0.22 to 1.4 or more, so one mass stands for them only roughly.", "Holes, at a point near k = (0, 0.06, 0): the conductivity mass is 0.86, and α uses ⟨√m⟩² = 1.6. Summed over the polar modes, α is 2.25, and with a mean phonon of 33 meV the length √(ħ/2mω) is 8.5 Å. The polaron is bound by 76.2 meV, and its mass is 1.9. With the band's anisotropy, the coupling adds to the polaron's mass, to first order, as α = 3.99 would in a round band. By direction and band, the masses run from about 0.26 to 9.1 or more, so one mass stands for them only roughly.", "Each band within 0.12 eV of an edge is calculated out to 0.4 Å⁻¹ from it, and interpolated smoothly between the calculated directions. The conductivity mass is from the carriers' mean squared speed in those bands, by Boltzmann's weights. Their kT is set to two fifths of the phonons' energy, so that a parabolic band's current would be carried at that energy.", "For the coupling and the range of masses, a band is taken as a parabola in each direction, which understates α and the polaron's mass where it flattens further out. Where it doesn't reach the phonons' energy, the parabola is fitted where it comes nearest to that, and is rough. In the coupling, a split-off band counts by its Boltzmann factor at 300 K, or is left out if it's over 0.04 eV away and flat in some direction. A polaron's mass is the conductivity mass times the factor that Feynman's whole solution gives for the ellipsoid that best fits its band.", "With so narrow a calculated gap, ε∞ and a light band's mass can be far off, and the polarons' values with them.", "The remaining notes are on the crystal's structure and ground state.", "In r²SCAN+rVV10, a gap as narrow as this crystal's is often half the real one, or less."]}, "run_times": {"this_property": ["r²SCAN+rVV10 finite-difference Γ-point phonons with their ground state (6 atoms, 168 k-points): 68 s on 16 vCPUs (Intel Xeon).", "r²SCAN DFPT permittivity and Born charges with their ground state (6 atoms, 168 k-points, further k-points of its own for the field's response): 31 s on 16 vCPUs (AMD EPYC).", "r²SCAN+rVV10 single point with band energies, 2 runs (6 atoms, 168 k-points): 8 s (bands at 1 k-point) and 11 s (bands at 105 k-points) on 4 vCPUs (AMD EPYC).", "r²SCAN+rVV10 single point with band energies (6 atoms, 168 k-points, bands at 197 k-points): 7 s on 16 vCPUs (Intel Xeon).", "r²SCAN+rVV10 single point with band energies (6 atoms, 168 k-points, bands at 197 k-points): 38 s on 4 vCPUs (Intel Xeon).", "Together these used 32 vCPU-minutes."]}}